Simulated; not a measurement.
{"formula": "Hf5NiSn3", "space_group": "P6_3/mcm", "property": "relaxed structure and formation energy", "method": {"name": "r²SCAN", "program": "dft", "known_error": "On alloys and other crystals with few anions or none in our tests, it missed measured formation enthalpies by 0.05 eV per atom and volumes by 1.5% on average. Its competing phases and elements may have used one too. Put on one zero, their energies agreed within 0.13 meV per atom in nine of ten, but about one magnetic run in fifty ended in another state."}, "notes": ["A learned potential took the relaxation's first steps, and DFT finished it. No distortion of lower symmetry was looked for, except any that an order of spins or orbitals brings, so the crystal may be unstable against one.", "The values with spin–orbit coupling rest on a further run, with no atom moved. All the others leave it out.", "The hull is built from a list of measured and predicted phases of these elements, in the same method. Most of those were relaxed by a learned potential and then loosely by DFT, which in a few left the potential's cell as it was.", "In our tests the cohesive energies of 22 transition metals missed by 0.4 eV per atom on average, and a compound carries its elements' errors in proportion.", "The states at the Fermi level are averaged over about 0.1 eV.", "A label such as Hf1 counts that element's sites, in the structure's order.", "The formation energy is relative to hcp Hf, ferromagnetic fcc Ni and grey Sn.", "Our list of phases has no other structure of this formula, so none was compared.", "r²SCAN puts grey tin, the reference for Sn, about 0.1 eV per atom too far below white tin, the metal (against the real difference in Mehl et al., arXiv:2010.07168). So a metal's formation energy can be about 0.1 eV too high for each Sn atom, as our fit to measured intermetallics also finds, with a wide scatter. That changes its energy above the hull only where elemental Sn is a competing phase."], "structure": {"cell": {"a": 8.541, "c": 5.779}, "sites": [["Hf", "4d", "1/3", "2/3", 0], ["Hf", "6g", 0.252, 0, 0.25], ["Ni", "2b", 0, 0, 0], ["Sn", "6g", 0.6068, 0, 0.25]], "relaxed_in": "r²SCAN", "before_relaxation": {"source": "a calculated one from the Materials Project", "space_group": "P6_3/mcm", "cell": {"a": 8.584, "c": 5.854}, "sites": [["Hf", "4d", "1/3", "2/3", 0], ["Hf", "6g", 0.2532, 0, 0.25], ["Ni", "2b", 0, 0, 0], ["Sn", "6g", 0.6068, 0, 0.25]]}}, "values": {"formation_energy_eV_per_atom": -0.453, "energy_above_hull_meV_per_atom": 42, "cohesive_energy_eV_per_atom": 5.59, "band_gap_eV": 0.0, "states_at_fermi_level_per_eV_per_atom": 0.79, "unenhanced_sommerfeld_coefficient_mJ_per_K2_per_mol_of_atoms": 1.86, "density_g_per_cm3": 11.89, "volume_Å3_per_atom": 20.28, "magnetic_order": "none", "formation_energy_with_spin_orbit_eV_per_atom": -0.457, "band_gap_with_spin_orbit_eV": 0.0, "states_at_fermi_level_with_spin_orbit_per_eV_per_atom": 0.79, "dimensions_of_bonding": 3, "is_polar": false, "nearest_neighbours_Å": {"Hf–Ni": 2.59, "Hf–Hf": 2.89, "Hf–Sn": 2.95}, "neighbours": {"Hf1": "8 Hf (2 at 2.89 and 6 at 3.56 Å) and 6 Sn at 3.00 Å", "Hf2": "2 Ni at 2.59 Å (68° apart), 5 Sn (2 at 2.95, 1 at 3.03 and 2 at 3.13 Å) and 8 Hf (4 at 3.56 and 4 at 3.60 Å)", "Ni": "6 Hf at 2.59 Å and 2 Ni at 2.89 Å", "Sn": "9 Hf at 2.95 to 3.13 Å and 2 Sn at 3.42 Å"}, "shortest_distances_of_other_pairs_Å": {"Ni–Sn": 3.66}, "lowest_mixture_of_other_formulas": [{"formula": "Hf5Sn3", "space_group": "P6_3/mcm", "share_of_atoms": 0.533, "formation_energy_eV_per_atom": -0.433, "structure_is_from": "the Materials Project"}, {"formula": "HfNiSn", "space_group": "F-43m", "share_of_atoms": 0.267, "formation_energy_eV_per_atom": -0.681, "structure_is_from": "the Materials Project"}, {"formula": "Hf6NiSn2", "space_group": "P-62m", "share_of_atoms": 0.2, "formation_energy_eV_per_atom": -0.412, "structure_is_from": "Alexandria"}], "energy_above_that_mixture_meV_per_atom": 42}, "notes_on_the_results": {"notes": ["The relaxed crystal is itself among the listed phases, one from the Materials Project, and the Materials Project or the COD lists a sample in its space group.", "No lower state came from starting with parallel or opposed spins. The first, coarse run had moments, which died in the relaxation."]}, "run_times": {"relaxation_and_ground_state": ["r²SCAN single point, 6 runs (18 atoms): from 20 s (96 k-points, light settings) to 54 s (96 k-points, spin-polarised, light settings) on 4 vCPUs (AMD EPYC), summing to 4.4 min.", "r²SCAN single point, 6 runs (18 atoms): from 21 s (324 k-points) to 75 s (96 k-points, spin-polarised, light settings) on 16 vCPUs (AMD EPYC), summing to 4.3 min.", "r²SCAN relaxation, 3 runs (18 atoms): from 30 s (324 k-points, 4 steps) to 50 s (175 k-points, spin-polarised, 5 steps) on 16 vCPUs (AMD EPYC), summing to 2.0 min.", "r²SCAN single point with band energies (18 atoms, 175 k-points, bands at 78 k-points): 25 s on 16 vCPUs (AMD EPYC).", "r²SCAN single point with density of states (18 atoms, 80 k-points, 640-point k-mesh for the density of states): 19 s on 16 vCPUs (AMD EPYC).", "r²SCAN+SOC single point with density of states (18 atoms, 80 k-points, 640-point k-mesh for the density of states): 75 s on 16 vCPUs (AMD EPYC).", "Together these used 2.5 vCPU-hours."]}}